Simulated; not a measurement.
{"formula": "Mg2GaCrN4", "space_group": "Pmn2_1", "property": "orbital make-up of the electronic states", "method": {"name": "r²SCAN, with Löwdin's projections of the states", "program": "our DFT code", "known_error": "In our tests on 61 crystals, our DFT code and VASP agreed within 0.05 eV on a centre and 1 point on a share nine times in ten, but another choice of orbitals often changes a share by 10 to 60% of itself, and typically moves a centre by 0.1 eV, or by 0.3 for an early metal's d and 0.7 for a metal's p."}, "notes": ["Our DFT code projects the states on free atoms' orbitals, made orthogonal by Löwdin's method, and our own script averages over energy, so counts and shares are approximate.", "A shell's centre is the mean energy of the middle 80% of its filled states, over all its element's atoms, and its marks are the means around their 10% and 90% points. Its count includes its share of the bonds, so a formally empty shell has one too.", "What a shell has below the lowest energy that is counted, as in the 2s bands of N, O and F, is left out, so its count can be short.", "Energies are from the valence-band top, and states are counted down to −12 eV, or −17 for Ga 4s. A shell may have gaps between its marks, so its centre is a mean and needn't be a level. Weight in a distant band can pull a mark far out, and the centre too.", "The shares of the highest filled and the lowest empty state are means over any states that are degenerate with them. Those within 0.3 eV can differ, since a flatter band nearby can outweigh that state.", "The rest of the states lies in shells that aren't named, such as most elements' outer s, or in no orbital, as between the atoms. Most metals' empty p shells aren't projected on, so their neighbours' counts and shares take in part of that weight.", "The remaining notes are on the crystal's structure and ground state.", "r²SCAN can choose the wrong magnetic order, or give one to a crystal that really has none."], "caution": "The crystal's structure or ground state is in some doubt; see the notes after the results.", "values": {"filled_shells": {"Ga 4s": {"electrons_per_atom": 0.8, "centre_eV": -9.33, "lower_mark_eV": -15.9, "upper_mark_eV": -4.5}, "Ga 4p": {"electrons_per_atom": 1.0, "centre_eV": -4.65, "lower_mark_eV": -5.8, "upper_mark_eV": -2.3}, "Cr 3d": {"electrons_per_atom": 4.2, "centre_eV": -4.05, "lower_mark_eV": -5.9, "upper_mark_eV": -0.9}, "N 2p": {"electrons_per_atom": 4.4, "centre_eV": -3.65, "lower_mark_eV": -5.9, "upper_mark_eV": -2.0}}, "shares_within_0.3_eV_of_the_valence_band_top_percent": {"Cr 3d": 53, "N 2p": 35, "Ga 4p": 4, "Ga 4s": 2, "the rest": 6}, "shares_within_0.3_eV_of_the_conduction_band_bottom_percent": {"Cr 3d": 55, "N 2p": 35, "Ga 4p": 2, "the rest": 8}, "shares_of_the_highest_filled_state_percent": {"Cr 3d": 51, "N 2p": 38, "Ga 4p": 6, "Ga 4s": 1, "the rest": 5}, "shares_of_the_lowest_empty_state_percent": {"Cr 3d": 57, "N 2p": 29, "Ga 4p": 5, "the rest": 9}, "other_spins_edge_below_the_valence_band_top_eV": 1.54, "other_spins_edge_above_the_conduction_band_bottom_eV": 0.91, "top_and_bottom_have_opposite_spins": false}, "structure": {"cell": {"a": 6.383, "b": 5.697, "c": 5.163}, "sites": [["Mg", "4b", 0.2485, 0.1697, 0], ["Ga", "2a", 0, 0.3466, 0.4964], ["Cr", "2a", 0, 0.666, 0.9934], ["N", "2a", 0, 0.3752, 0.119], ["N", "2a", 0, 0.6558, 0.6511], ["N", "4b", 0.2382, 0.8148, 0.0931]], "relaxed_in": "r²SCAN", "starting_structure": "a calculated one from the Alexandria database"}, "ground_state": {"method": "r²SCAN", "program": "our DFT code", "energy_above_hull_meV_per_atom": 70, "magnetic_order": "ferromagnetic"}, "notes_on_the_results": {"notes": ["The remaining notes are on the crystal's structure and ground state.", "Without a U, the gap in r²SCAN of a compound with moments on an open d shell can be several times too narrow."]}, "run_times": {"this_property": ["Our DFT code, r²SCAN single point with density of states (16 atoms, 150 k-points, 990-point k-mesh for the density of states, spin-polarised): 65 s on 16 vCPUs (AMD EPYC)."]}}